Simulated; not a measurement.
{"material": "amorphous La₀.₅Mg₀.₅O₀.₉₁N₀.₂₃ on GaN", "family": "amorphous insulators on GaN and silicon carbide", "design": {"channel": "GaN", "host": "La", "guest": "Mg", "share": 0.5, "nitrogen": 0.2}, "what": "one periodic stack of amorphous La₀.₅Mg₀.₅O₀.₉₁N₀.₂₃ and GaN(0001), with two interfaces", "formula": "Ga120La26Mg26H18N134O53", "method": "Quenched from the melt with the learned potential PET-MAD, and partly relaxed in r²SCAN with the channel's inner planes held. The barriers use this stack's line-up, HSE06 edges for the channel, and dielectric-dependent PBE0 edges for the vibrating glass. The channel is two mirrored halves, whose backs are capped with hydrogen and face each other across a gap.", "check_against_measurements": {"summary": "Barriers for holes were compared with 18 photoemission values from three groups, mostly of simple oxides on GaN. A change of insulator within one group's values was 0.63 eV off, against 1.03 eV for predicting no change, but among the metal oxides alone it was hardly better than predicting no change. Barriers for electrons failed the same check (1.6 eV off, no better than no change), and oxynitrides, the interface's own dipole and the other properties are unchecked.", "properties": {"barrier for holes": {"bar": "missed, with an error in a change of 0.63 eV, where 0.5 was allowed and predicting no change gives 1.03", "least_change_taken_as_resolved": "0.65 eV"}}, "failed": {"barrier for electrons": "an error in a change of 1.63 eV, against a bar of 0.50 and 1.60 for predicting no change"}}, "known_limit": "Against 12 measured cases on GaN and SiC, ten of this method's conduction edges were within about 0.8 eV, as often high as low. MgO's was about 3 eV too low, and that of an oxide of Al and Ti 1.5 eV too high. So a change in the barrier for electrons between insulators was no better than predicting none.", "caveats": ["By our own rule, a cell is partly crystallised if its cations' strongest Bragg peak is over half a perfect crystal's. Glassy ones have 0.15 to 0.4 of it, and some lie between.", "The hybrid's gaps of these glasses can miss those of real films by about 2 eV either way. Silica's is 9.9 eV against a measured 8.9 (Afanas'ev and Stesmans, 2000), and MgO's barriers on GaN are 2.3 eV for holes and 0.1 for electrons, against a measured 1.2 and 2.8 (Supardan and colleagues, 2019)."], "why_null": "On GaN, this method put the conduction edge about 3 eV too low for MgO, and 1.5 eV too high for an oxide of Al and Ti, so it gives no barrier for electrons for insulators like those.", "against_photoemission": "This very pair wasn't compared. In the check's La₂O₃ on GaN, the barrier for holes is 0.97 eV below one group's measured value. In the check's MgO on GaN, the insulator's conduction edge over the channel's valence edge is 2.91 eV below one group's measured value, and the barrier for holes is 1.12 eV above one group's measured value. Nitrogen moves the valence edge, and this design may miss by another amount.", "quench_ps": 13.8, "partly_crystallised": false, "strongest_bragg_peak_of_the_cations": 0.304, "barriers_ev": {"electrons": null, "holes": -0.423}, "r2scan_gap_at_one_k_point_ev": 1.553, "largest_force_left_ev_angstrom": 0.308, "structure_from_learned_potential": {"lattice_angstrom": [[9.567, 5.524, 0.0], [-9.567, 5.524, 0.0], [0.0, 0.0, 48.39]], "sites_fractional": [["Ga", 0.0091, 0.5011, 0.5812], ["Ga", 0.1779, 0.8347, 0.5803], ["Ga", 0.0002, 0.9973, 0.5797], ["Ga", 0.1721, 0.3321, 0.5815], ["Ga", 0.3374, 0.6683, 0.5798], ["Ga", 0.3377, 0.1679, 0.5796], ["Ga", 0.5069, 0.5001, 0.5818], ["Ga", 0.6697, 0.8319, 0.58], ["Ga", 0.5061, 0.002, 0.571], ["Ga", 0.6717, 0.3347, 0.5806], ["Ga", 0.8419, 0.6637, 0.5788], ["Ga", 0.8424, 0.174, 0.5797], ["N", 0.1718, 0.6676, 0.5665], ["N", 0.339, 0.0026, 0.5656], ["N", 0.1688, 0.1632, 0.5666], ["N", 0.3412, 0.5019, 0.5676], ["N", 0.505, 0.8339, 0.5659], ["N", 0.5049, 0.3346, 0.5671], ["N", 0.6727, 0.6661, 0.5672], ["N", 0.8352, 0.0008, 0.5668], ["N", 0.6727, 0.1699, 0.5662], ["N", 0.8394, 0.4966, 0.5664], ["N", 0.0082, 0.8339, 0.5672], ["N", 0.0087, 0.3367, 0.5662], ["Ga", 0.1666, 0.6661, 0.5263], ["Ga", 0.3315, 0.0003, 0.525], ["Ga", 0.1664, 0.1667, 0.5264], ["Ga", 0.3341, 0.4994, 0.5269], ["Ga", 0.5004, 0.8308, 0.525], ["Ga", 0.5008, 0.3342, 0.5266], ["Ga", 0.6669, 0.6658, 0.5265], ["Ga", 0.8337, 0.0002, 0.5264], ["Ga", 0.67, 0.1698, 0.5251], ["Ga", 0.8347, 0.4995, 0.5263], ["Ga", 0.001, 0.8337, 0.5264], ["Ga", 0.002, 0.3346, 0.5264], ["N", 0.0, 0.5, 0.5129], ["N", 0.1667, 0.8333, 0.5129], ["N", 0.0, 0.0, 0.5129], ["N", 0.1667, 0.3333, 0.5129], ["N", 0.3333, 0.6667, 0.5129], ["N", 0.3333, 0.1667, 0.5129], ["N", 0.5, 0.5, 0.5129], ["N", 0.6667, 0.8333, 0.5129], ["N", 0.5, 0.0, 0.5129], ["N", 0.6667, 0.3333, 0.5129], ["N", 0.8333, 0.6667, 0.5129], ["N", 0.8333, 0.1667, 0.5129], ["Ga", 0.0, 0.5, 0.4725], ["Ga", 0.1667, 0.8333, 0.4725], ["Ga", 0.0, 0.0, 0.4725], ["Ga", 0.1667, 0.3333, 0.4725], ["Ga", 0.3333, 0.6667, 0.4725], ["Ga", 0.3333, 0.1667, 0.4725], ["Ga", 0.5, 0.5, 0.4725], ["Ga", 0.6667, 0.8333, 0.4725], ["Ga", 0.5, 0.0, 0.4725], ["Ga", 0.6667, 0.3333, 0.4725], ["Ga", 0.8333, 0.6667, 0.4725], ["Ga", 0.8333, 0.1667, 0.4725], ["N", 0.1667, 0.6667, 0.4593], ["N", 0.3333, 1.0, 0.4593], ["N", 0.1667, 0.1667, 0.4593], ["N", 0.3333, 0.5, 0.4593], ["N", 0.5, 0.8333, 0.4593], ["N", 0.5, 0.3333, 0.4593], ["N", 0.6667, 0.6667, 0.4593], ["N", 0.8333, 1.0, 0.4593], ["N", 0.6667, 0.1667, 0.4593], ["N", 0.8333, 0.5, 0.4593], ["N", 0.0, 0.8333, 0.4593], ["N", 1.0, 0.3333, 0.4593], ["Ga", 0.1667, 0.6667, 0.4188], ["Ga", 0.3333, 1.0, 0.4188], ["Ga", 0.1667, 0.1667, 0.4188], ["Ga", 0.3333, 0.5, 0.4188], ["Ga", 0.5, 0.8333, 0.4188], ["Ga", 0.5, 0.3333, 0.4188], ["Ga", 0.6667, 0.6667, 0.4188], ["Ga", 0.8333, 1.0, 0.4188], ["Ga", 0.6667, 0.1667, 0.4188], ["Ga", 0.8333, 0.5, 0.4188], ["Ga", 0.0, 0.8333, 0.4188], ["Ga", 1.0, 0.3333, 0.4188], ["N", 0.0, 0.5, 0.4056], ["N", 0.1667, 0.8333, 0.4056], ["N", 0.0, 0.0, 0.4056], ["N", 0.1667, 0.3333, 0.4056], ["N", 0.3333, 0.6667, 0.4056], ["N", 0.3333, 0.1667, 0.4056], ["N", 0.5, 0.5, 0.4056], ["N", 0.6667, 0.8333, 0.4056], ["N", 0.5, 0.0, 0.4056], ["N", 0.6667, 0.3333, 0.4056], ["N", 0.8333, 0.6667, 0.4056], ["N", 0.8333, 0.1667, 0.4056], ["Ga", 0.0, 0.5, 0.3651], ["Ga", 0.1667, 0.8333, 0.3651], ["Ga", 0.0, 0.0, 0.3651], ["Ga", 0.1667, 0.3333, 0.3651], ["Ga", 0.3333, 0.6667, 0.3651], ["Ga", 0.3333, 0.1667, 0.3651], ["Ga", 0.5, 0.5, 0.3651], ["Ga", 0.6667, 0.8333, 0.3651], ["Ga", 0.5, 0.0, 0.3651], ["Ga", 0.6667, 0.3333, 0.3651], ["Ga", 0.8333, 0.6667, 0.3651], ["Ga", 0.8333, 0.1667, 0.3651], ["N", 0.1667, 0.6667, 0.3519], ["N", 0.3333, 1.0, 0.3519], ["N", 0.1667, 0.1667, 0.3519], ["N", 0.3333, 0.5, 0.3519], ["N", 0.5, 0.8333, 0.3519], ["N", 0.5, 0.3333, 0.3519], ["N", 0.6667, 0.6667, 0.3519], ["N", 0.8333, 1.0, 0.3519], ["N", 0.6667, 0.1667, 0.3519], ["N", 0.8333, 0.5, 0.3519], ["N", 0.0, 0.8333, 0.3519], ["N", 1.0, 0.3333, 0.3519], ["H", 0.3333, 1.0, 0.3308], ["H", 0.1667, 0.1667, 0.3308], ["H", 0.3333, 0.5, 0.3308], ["H", 0.5, 0.8333, 0.3308], ["H", 0.6667, 0.6667, 0.3308], ["H", 0.6667, 0.1667, 0.3308], ["H", 0.8333, 0.5, 0.3308], ["H", 0.0, 0.8333, 0.3308], ["H", 1.0, 0.3333, 0.3308], ["Ga", 0.9943, 0.4997, 0.9969], ["Ga", 0.1654, 0.8321, 0.0001], ["Ga", 0.9846, 0.9753, 0.0018], ["Ga", 0.1547, 0.3248, 0.0023], ["Ga", 0.3315, 0.665, 0.0003], ["Ga", 0.3285, 0.1699, 0.0005], ["Ga", 0.5017, 0.4986, 0.0013], ["Ga", 0.665, 0.8349, 0.9999], ["Ga", 0.4995, 0.0025, 0.9998], ["Ga", 0.6667, 0.3353, 0.9959], ["Ga", 0.8439, 0.6876, 0.0012], ["Ga", 0.8281, 0.1613, 0.0003], ["N", 0.1652, 0.6646, 0.0123], ["N", 0.3319, 0.0019, 0.0123], ["N", 0.1546, 0.1559, 0.0129], ["N", 0.3296, 0.4953, 0.0125], ["N", 0.4967, 0.8331, 0.0129], ["N", 0.5, 0.3316, 0.0127], ["N", 0.6636, 0.6674, 0.0136], ["N", 0.8286, 0.9982, 0.0145], ["N", 0.6653, 0.1698, 0.0122], ["N", 0.8294, 0.5058, 0.0109], ["N", 0.0115, 0.8316, 0.0178], ["N", 0.9918, 0.3325, 0.0133], ["Ga", 0.1656, 0.6662, 0.0531], ["Ga", 0.3326, 0.9997, 0.0533], ["Ga", 0.165, 0.1645, 0.0537], ["Ga", 0.3333, 0.4999, 0.0537], ["Ga", 0.4999, 0.8335, 0.0535], ["Ga", 0.5012, 0.333, 0.0534], ["Ga", 0.6668, 0.6672, 0.0539], ["Ga", 0.8327, 0.0001, 0.0542], ["Ga", 0.6667, 0.1678, 0.053], ["Ga", 0.8327, 0.5005, 0.0523], ["Ga", 0.0016, 0.833, 0.0561], ["Ga", 0.9983, 0.3336, 0.0536], ["N", 0.0, 0.5, 0.0669], ["N", 0.1667, 0.8333, 0.0669], ["N", 0.0, 0.0, 0.0669], ["N", 0.1667, 0.3333, 0.0669], ["N", 0.3333, 0.6667, 0.0669], ["N", 0.3333, 0.1667, 0.0669], ["N", 0.5, 0.5, 0.0669], ["N", 0.6667, 0.8333, 0.0669], ["N", 0.5, 0.0, 0.0669], ["N", 0.6667, 0.3333, 0.0669], ["N", 0.8333, 0.6667, 0.0669], ["N", 0.8333, 0.1667, 0.0669], ["Ga", 0.0, 0.5, 0.1073], ["Ga", 0.1667, 0.8333, 0.1073], ["Ga", 0.0, 0.0, 0.1073], ["Ga", 0.1667, 0.3333, 0.1073], ["Ga", 0.3333, 0.6667, 0.1073], ["Ga", 0.3333, 0.1667, 0.1073], ["Ga", 0.5, 0.5, 0.1073], ["Ga", 0.6667, 0.8333, 0.1073], ["Ga", 0.5, 0.0, 0.1073], ["Ga", 0.6667, 0.3333, 0.1073], ["Ga", 0.8333, 0.6667, 0.1073], ["Ga", 0.8333, 0.1667, 0.1073], ["N", 0.1667, 0.6667, 0.1206], ["N", 0.3333, 1.0, 0.1206], ["N", 0.1667, 0.1667, 0.1206], ["N", 0.3333, 0.5, 0.1206], ["N", 0.5, 0.8333, 0.1206], ["N", 0.5, 0.3333, 0.1206], ["N", 0.6667, 0.6667, 0.1206], ["N", 0.8333, 1.0, 0.1206], ["N", 0.6667, 0.1667, 0.1206], ["N", 0.8333, 0.5, 0.1206], ["N", 0.0, 0.8333, 0.1206], ["N", 1.0, 0.3333, 0.1206], ["Ga", 0.1667, 0.6667, 0.161], ["Ga", 0.3333, 1.0, 0.161], ["Ga", 0.1667, 0.1667, 0.161], ["Ga", 0.3333, 0.5, 0.161], ["Ga", 0.5, 0.8333, 0.161], ["Ga", 0.5, 0.3333, 0.161], ["Ga", 0.6667, 0.6667, 0.161], ["Ga", 0.8333, 1.0, 0.161], ["Ga", 0.6667, 0.1667, 0.161], ["Ga", 0.8333, 0.5, 0.161], ["Ga", 0.0, 0.8333, 0.161], ["Ga", 1.0, 0.3333, 0.161], ["N", 0.0, 0.5, 0.1742], ["N", 0.1667, 0.8333, 0.1742], ["N", 0.0, 0.0, 0.1742], ["N", 0.1667, 0.3333, 0.1742], ["N", 0.3333, 0.6667, 0.1742], ["N", 0.3333, 0.1667, 0.1742], ["N", 0.5, 0.5, 0.1742], ["N", 0.6667, 0.8333, 0.1742], ["N", 0.5, 0.0, 0.1742], ["N", 0.6667, 0.3333, 0.1742], ["N", 0.8333, 0.6667, 0.1742], ["N", 0.8333, 0.1667, 0.1742], ["Ga", 0.0, 0.5, 0.2147], ["Ga", 0.1667, 0.8333, 0.2147], ["Ga", 0.0, 0.0, 0.2147], ["Ga", 0.1667, 0.3333, 0.2147], ["Ga", 0.3333, 0.6667, 0.2147], ["Ga", 0.3333, 0.1667, 0.2147], ["Ga", 0.5, 0.5, 0.2147], ["Ga", 0.6667, 0.8333, 0.2147], ["Ga", 0.5, 0.0, 0.2147], ["Ga", 0.6667, 0.3333, 0.2147], ["Ga", 0.8333, 0.6667, 0.2147], ["Ga", 0.8333, 0.1667, 0.2147], ["N", 0.1667, 0.6667, 0.2279], ["N", 0.3333, 1.0, 0.2279], ["N", 0.1667, 0.1667, 0.2279], ["N", 0.3333, 0.5, 0.2279], ["N", 0.5, 0.8333, 0.2279], ["N", 0.5, 0.3333, 0.2279], ["N", 0.6667, 0.6667, 0.2279], ["N", 0.8333, 1.0, 0.2279], ["N", 0.6667, 0.1667, 0.2279], ["N", 0.8333, 0.5, 0.2279], ["N", 0.0, 0.8333, 0.2279], ["N", 1.0, 0.3333, 0.2279], ["H", 0.3333, 1.0, 0.249], ["H", 0.1667, 0.1667, 0.249], ["H", 0.3333, 0.5, 0.249], ["H", 0.5, 0.8333, 0.249], ["H", 0.6667, 0.6667, 0.249], ["H", 0.6667, 0.1667, 0.249], ["H", 0.8333, 0.5, 0.249], ["H", 0.0, 0.8333, 0.249], ["H", 1.0, 0.3333, 0.249], ["N", 0.177, 0.3268, 0.6198], ["Mg", 0.1627, 0.1476, 0.6313], ["O", 0.16, 0.6711, 0.9051], ["O", 0.3222, 0.1786, 0.962], ["O", 0.2221, 0.439, 0.7301], ["O", 0.5727, 0.1209, 0.7916], ["Mg", 0.3279, 0.4833, 0.9521], ["O", 0.7811, 0.0389, 0.6681], ["N", 0.8449, 0.4622, 0.6777], ["O", 0.1084, 0.2192, 0.8674], ["O", 0.8996, 0.6351, 0.863], ["N", 0.9013, 0.7569, 0.7641], ["O", 0.4842, 0.4933, 0.7611], ["La", 0.5049, 0.3457, 0.9271], ["Mg", 0.0639, 0.5038, 0.8104], ["Mg", 0.7268, 0.3116, 0.7822], ["O", 0.0128, 0.4994, 0.6194], ["O", 0.3581, 0.6932, 0.6174], ["La", 0.7359, 0.2041, 0.6862], ["O", 0.6918, 0.4204, 0.7492], ["O", 0.83, 0.1374, 0.9619], ["Mg", 0.489, 0.8326, 0.9447], ["O", 0.225, 0.8788, 0.8642], ["O", 0.3469, 0.0705, 0.9108], ["La", 0.5027, 0.2853, 0.6486], ["La", 0.451, 0.644, 0.82], ["La", 0.0396, 0.8237, 0.6452], ["Mg", 0.6912, 0.6853, 0.9535], ["Mg", 0.7017, 0.6809, 0.6318], ["N", 0.9945, 0.4972, 0.9584], ["O", 0.4914, 0.8625, 0.8336], ["La", 0.7266, 0.6926, 0.8788], ["La", 0.9543, 0.2307, 0.7552], ["O", 0.2771, 0.907, 0.7715], ["La", 0.0702, 0.1723, 0.8189], ["O", 0.672, 0.8285, 0.618], ["O", 0.6878, 0.7596, 0.7178], ["Mg", 0.2867, 0.4292, 0.7675], ["O", 0.0635, 0.4931, 0.8518], ["La", 0.4821, 0.0249, 0.7466], ["N", 0.7875, 0.6529, 0.9218], ["La", 0.7442, 0.832, 0.7646], ["O", 0.9149, 0.273, 0.9098], ["La", 0.1344, 0.0145, 0.7595], ["Mg", 0.0972, 0.6775, 0.8657], ["O", 0.1341, 0.0025, 0.8216], ["Mg", 0.3304, 0.8842, 0.8967], ["La", 0.3862, 0.8654, 0.6508], ["O", 0.6567, 0.3227, 0.957], ["Mg", 0.9012, 0.5739, 0.7617], ["O", 0.671, 0.3362, 0.895], ["La", 0.3167, 0.9365, 0.8188], ["Mg", 0.4847, 0.3405, 0.7361], ["O", 0.846, 0.1816, 0.6172], ["La", 0.4467, 0.638, 0.7196], ["O", 0.3357, 0.1615, 0.6175], ["O", 0.5271, 0.5082, 0.6212], ["O", 0.1907, 0.8209, 0.6799], ["O", 0.1501, 0.3228, 0.9639], ["La", 0.6595, 0.1385, 0.9234], ["Mg", 0.0115, 0.3341, 0.6348], ["O", 0.3013, 0.3658, 0.9184], ["O", 0.2151, 0.8518, 0.6177], ["Mg", 0.2925, 0.0278, 0.6918], ["La", 0.1618, 0.0458, 0.8824], ["N", 0.7977, 0.4944, 0.8044], ["La", 0.196, 0.2574, 0.7013], ["O", 0.1789, 0.2393, 0.7784], ["O", 0.4841, 0.9945, 0.9616], ["O", 0.0601, 0.5789, 0.7443], ["O", 0.8084, 0.7319, 0.6673], ["Mg", 0.1721, 0.1893, 0.941], ["La", 0.2165, 0.4578, 0.8839], ["N", 0.011, 0.0883, 0.7271], ["O", 0.1273, 0.7088, 0.81], ["Mg", 0.8473, 0.9758, 0.9491], ["O", 0.0934, 0.3726, 0.6737], ["La", 0.0971, 0.5635, 0.6969], ["O", 0.6702, 0.6889, 0.8064], ["O", 0.4302, 0.7837, 0.7515], ["N", 0.8833, 0.8348, 0.9726], ["O", 0.7692, 0.913, 0.8695], ["Mg", 0.169, 0.6684, 0.9463], ["La", 0.7116, 0.0475, 0.818], ["Mg", 0.2284, 0.7001, 0.7686], ["O", 0.4969, 0.4349, 0.6967], ["N", 0.4566, 0.6102, 0.8672], ["La", 0.8083, 0.3869, 0.8495], ["O", 0.811, 0.1818, 0.8542], ["La", 0.7403, 0.5679, 0.7036], ["O", 0.9867, 0.988, 0.6188], ["Mg", 0.9874, 0.8327, 0.9396], ["Mg", 0.8458, 0.4839, 0.6349], ["N", 0.4932, 0.0945, 0.6748], ["Mg", 0.9822, 0.3137, 0.9483], ["Mg", 0.5538, 0.8372, 0.8729], ["O", 0.9037, 0.3112, 0.7978], ["O", 0.3318, 0.6596, 0.9603], ["O", 0.2403, 0.5383, 0.7928], ["La", 0.3372, 0.5182, 0.643], ["O", 0.5122, 0.5128, 0.9622], ["N", 0.5184, 0.9156, 0.9066], ["Mg", 0.325, 0.0136, 0.9499], ["O", 0.6477, 0.8347, 0.9606], ["O", 0.8496, 0.6515, 0.6169], ["La", 0.8677, 0.9371, 0.6932], ["O", 0.6743, 0.3327, 0.6187], ["Mg", 0.8177, 0.0078, 0.63], ["La", 0.9258, 0.7404, 0.8143], ["Mg", 0.6524, 0.5262, 0.7823], ["N", 0.3336, 0.1351, 0.7295], ["O", 0.735, 0.1569, 0.7339], ["N", 0.8793, 0.0361, 0.7893], ["O", 0.1588, 0.0712, 0.6692], ["N", 0.0174, 0.0182, 0.9203], ["La", 0.8796, 0.5022, 0.9189], ["O", 0.1593, 0.8347, 0.9596], ["Mg", 0.9042, 0.124, 0.883], ["O", 0.3471, 0.6732, 0.6797]]}, "structure_after_r2scan": {"lattice_angstrom": [[9.567, 5.524, 0.0], [-9.567, 5.524, 0.0], [0.0, 0.0, 48.39]], "sites_fractional": [["Ga", 0.0061, 0.501, 0.5812], ["Ga", 0.1748, 0.8344, 0.5807], ["Ga", 0.998, 0.998, 0.5797], ["Ga", 0.1703, 0.3335, 0.5821], ["Ga", 0.336, 0.6705, 0.5797], ["Ga", 0.335, 0.1674, 0.5801], ["Ga", 0.507, 0.5007, 0.5809], ["Ga", 0.6677, 0.831, 0.5789], ["Ga", 0.5041, 0.0018, 0.5715], ["Ga", 0.6686, 0.3338, 0.5807], ["Ga", 0.8406, 0.6643, 0.5785], ["Ga", 0.8396, 0.173, 0.5796], ["N", 0.1694, 0.6677, 0.5665], ["N", 0.3369, 0.0024, 0.5659], ["N", 0.1671, 0.1649, 0.5669], ["N", 0.3398, 0.5029, 0.5677], ["N", 0.5034, 0.8343, 0.5653], ["N", 0.5023, 0.3334, 0.5669], ["N", 0.6721, 0.6658, 0.5663], ["N", 0.8336, 0.0012, 0.5663], ["N", 0.6707, 0.1697, 0.5661], ["N", 0.8369, 0.4964, 0.5664], ["N", 0.0067, 0.835, 0.567], ["N", 0.0067, 0.3365, 0.5663], ["Ga", 0.1662, 0.6662, 0.5265], ["Ga", 0.3313, 0.0003, 0.5253], ["Ga", 0.1663, 0.1671, 0.5267], ["Ga", 0.3338, 0.4994, 0.5271], ["Ga", 0.5002, 0.8313, 0.525], ["Ga", 0.5004, 0.3338, 0.5266], ["Ga", 0.667, 0.6657, 0.5262], ["Ga", 0.8338, 0.0005, 0.5263], ["Ga", 0.6697, 0.1697, 0.5253], ["Ga", 0.8343, 0.4994, 0.5264], ["Ga", 0.001, 0.8339, 0.5265], ["Ga", 0.0019, 0.3347, 0.5266], ["N", 0.0, 0.5, 0.5129], ["N", 0.1667, 0.8333, 0.5129], ["N", 0.0, 0.0, 0.5129], ["N", 0.1667, 0.3333, 0.5129], ["N", 0.3333, 0.6667, 0.5129], ["N", 0.3333, 0.1667, 0.5129], ["N", 0.5, 0.5, 0.5129], ["N", 0.6667, 0.8333, 0.5129], ["N", 0.5, 0.0, 0.5129], ["N", 0.6667, 0.3333, 0.5129], ["N", 0.8333, 0.6667, 0.5129], ["N", 0.8333, 0.1667, 0.5129], ["Ga", 0.0, 0.5, 0.4725], ["Ga", 0.1667, 0.8333, 0.4725], ["Ga", 0.0, 0.0, 0.4725], ["Ga", 0.1667, 0.3333, 0.4725], ["Ga", 0.3333, 0.6667, 0.4725], ["Ga", 0.3333, 0.1667, 0.4725], ["Ga", 0.5, 0.5, 0.4725], ["Ga", 0.6667, 0.8333, 0.4725], ["Ga", 0.5, 0.0, 0.4725], ["Ga", 0.6667, 0.3333, 0.4725], ["Ga", 0.8333, 0.6667, 0.4725], ["Ga", 0.8333, 0.1667, 0.4725], ["N", 0.1667, 0.6667, 0.4593], ["N", 0.3333, 1.0, 0.4593], ["N", 0.1667, 0.1667, 0.4593], ["N", 0.3333, 0.5, 0.4593], ["N", 0.5, 0.8333, 0.4593], ["N", 0.5, 0.3333, 0.4593], ["N", 0.6667, 0.6667, 0.4593], ["N", 0.8333, 1.0, 0.4593], ["N", 0.6667, 0.1667, 0.4593], ["N", 0.8333, 0.5, 0.4593], ["N", 0.0, 0.8333, 0.4593], ["N", 1.0, 0.3333, 0.4593], ["Ga", 0.1667, 0.6667, 0.4188], ["Ga", 0.3333, 1.0, 0.4188], ["Ga", 0.1667, 0.1667, 0.4188], ["Ga", 0.3333, 0.5, 0.4188], ["Ga", 0.5, 0.8333, 0.4188], ["Ga", 0.5, 0.3333, 0.4188], ["Ga", 0.6667, 0.6667, 0.4188], ["Ga", 0.8333, 1.0, 0.4188], ["Ga", 0.6667, 0.1667, 0.4188], ["Ga", 0.8333, 0.5, 0.4188], ["Ga", 0.0, 0.8333, 0.4188], ["Ga", 1.0, 0.3333, 0.4188], ["N", 0.0, 0.5, 0.4056], ["N", 0.1667, 0.8333, 0.4056], ["N", 0.0, 0.0, 0.4056], ["N", 0.1667, 0.3333, 0.4056], ["N", 0.3333, 0.6667, 0.4056], ["N", 0.3333, 0.1667, 0.4056], ["N", 0.5, 0.5, 0.4056], ["N", 0.6667, 0.8333, 0.4056], ["N", 0.5, 0.0, 0.4056], ["N", 0.6667, 0.3333, 0.4056], ["N", 0.8333, 0.6667, 0.4056], ["N", 0.8333, 0.1667, 0.4056], ["Ga", 0.0, 0.5, 0.3651], ["Ga", 0.1667, 0.8333, 0.3651], ["Ga", 0.0, 0.0, 0.3651], ["Ga", 0.1667, 0.3333, 0.3651], ["Ga", 0.3333, 0.6667, 0.3651], ["Ga", 0.3333, 0.1667, 0.3651], ["Ga", 0.5, 0.5, 0.3651], ["Ga", 0.6667, 0.8333, 0.3651], ["Ga", 0.5, 0.0, 0.3651], ["Ga", 0.6667, 0.3333, 0.3651], ["Ga", 0.8333, 0.6667, 0.3651], ["Ga", 0.8333, 0.1667, 0.3651], ["N", 0.1667, 0.6667, 0.3519], ["N", 0.3333, 1.0, 0.3519], ["N", 0.1667, 0.1667, 0.3519], ["N", 0.3333, 0.5, 0.3519], ["N", 0.5, 0.8333, 0.3519], ["N", 0.5, 0.3333, 0.3519], ["N", 0.6667, 0.6667, 0.3519], ["N", 0.8333, 1.0, 0.3519], ["N", 0.6667, 0.1667, 0.3519], ["N", 0.8333, 0.5, 0.3519], ["N", 0.0, 0.8333, 0.3519], ["N", 1.0, 0.3333, 0.3519], ["H", 0.3333, 1.0, 0.3308], ["H", 0.1667, 0.1667, 0.3308], ["H", 0.3333, 0.5, 0.3308], ["H", 0.5, 0.8333, 0.3308], ["H", 0.6667, 0.6667, 0.3308], ["H", 0.6667, 0.1667, 0.3308], ["H", 0.8333, 0.5, 0.3308], ["H", 0.0, 0.8333, 0.3308], ["H", 1.0, 0.3333, 0.3308], ["Ga", 0.9931, 0.4999, 0.996], ["Ga", 0.1648, 0.8317, 0.0], ["Ga", 0.9831, 0.9747, 0.0017], ["Ga", 0.1526, 0.3251, 0.0024], ["Ga", 0.3303, 0.6649, 0.0002], ["Ga", 0.3276, 0.1699, 0.0012], ["Ga", 0.4998, 0.4981, 0.0016], ["Ga", 0.6643, 0.835, 0.9999], ["Ga", 0.4986, 0.0021, 0.0003], ["Ga", 0.6646, 0.3345, 0.9964], ["Ga", 0.8426, 0.6866, 0.0012], ["Ga", 0.8273, 0.1616, 0.0003], ["N", 0.1642, 0.6644, 0.0122], ["N", 0.3308, 0.0015, 0.0127], ["N", 0.1529, 0.1562, 0.013], ["N", 0.328, 0.4952, 0.0126], ["N", 0.4958, 0.8324, 0.0131], ["N", 0.4991, 0.3319, 0.0132], ["N", 0.6626, 0.6673, 0.0137], ["N", 0.8278, 0.998, 0.0145], ["N", 0.6646, 0.1696, 0.0125], ["N", 0.8285, 0.5054, 0.0109], ["N", 0.0108, 0.8314, 0.0177], ["N", 0.9903, 0.3331, 0.0134], ["Ga", 0.1653, 0.6661, 0.0529], ["Ga", 0.3323, 0.9995, 0.0533], ["Ga", 0.1644, 0.1645, 0.0536], ["Ga", 0.333, 0.5, 0.0536], ["Ga", 0.4997, 0.8333, 0.0535], ["Ga", 0.5012, 0.3332, 0.0535], ["Ga", 0.6667, 0.6673, 0.0538], ["Ga", 0.8325, 0.0002, 0.0541], ["Ga", 0.6666, 0.1678, 0.053], ["Ga", 0.8328, 0.5006, 0.052], ["Ga", 0.0016, 0.8331, 0.0559], ["Ga", 0.9978, 0.3338, 0.0534], ["N", 0.0, 0.5, 0.0669], ["N", 0.1667, 0.8333, 0.0669], ["N", 0.0, 0.0, 0.0669], ["N", 0.1667, 0.3333, 0.0669], ["N", 0.3333, 0.6667, 0.0669], ["N", 0.3333, 0.1667, 0.0669], ["N", 0.5, 0.5, 0.0669], ["N", 0.6667, 0.8333, 0.0669], ["N", 0.5, 0.0, 0.0669], ["N", 0.6667, 0.3333, 0.0669], ["N", 0.8333, 0.6667, 0.0669], ["N", 0.8333, 0.1667, 0.0669], ["Ga", 0.0, 0.5, 0.1073], ["Ga", 0.1667, 0.8333, 0.1073], ["Ga", 0.0, 0.0, 0.1073], ["Ga", 0.1667, 0.3333, 0.1073], ["Ga", 0.3333, 0.6667, 0.1073], ["Ga", 0.3333, 0.1667, 0.1073], ["Ga", 0.5, 0.5, 0.1073], ["Ga", 0.6667, 0.8333, 0.1073], ["Ga", 0.5, 0.0, 0.1073], ["Ga", 0.6667, 0.3333, 0.1073], ["Ga", 0.8333, 0.6667, 0.1073], ["Ga", 0.8333, 0.1667, 0.1073], ["N", 0.1667, 0.6667, 0.1206], ["N", 0.3333, 1.0, 0.1206], ["N", 0.1667, 0.1667, 0.1206], ["N", 0.3333, 0.5, 0.1206], ["N", 0.5, 0.8333, 0.1206], ["N", 0.5, 0.3333, 0.1206], ["N", 0.6667, 0.6667, 0.1206], ["N", 0.8333, 1.0, 0.1206], ["N", 0.6667, 0.1667, 0.1206], ["N", 0.8333, 0.5, 0.1206], ["N", 0.0, 0.8333, 0.1206], ["N", 1.0, 0.3333, 0.1206], ["Ga", 0.1667, 0.6667, 0.161], ["Ga", 0.3333, 1.0, 0.161], ["Ga", 0.1667, 0.1667, 0.161], ["Ga", 0.3333, 0.5, 0.161], ["Ga", 0.5, 0.8333, 0.161], ["Ga", 0.5, 0.3333, 0.161], ["Ga", 0.6667, 0.6667, 0.161], ["Ga", 0.8333, 1.0, 0.161], ["Ga", 0.6667, 0.1667, 0.161], ["Ga", 0.8333, 0.5, 0.161], ["Ga", 0.0, 0.8333, 0.161], ["Ga", 1.0, 0.3333, 0.161], ["N", 0.0, 0.5, 0.1742], ["N", 0.1667, 0.8333, 0.1742], ["N", 0.0, 0.0, 0.1742], ["N", 0.1667, 0.3333, 0.1742], ["N", 0.3333, 0.6667, 0.1742], ["N", 0.3333, 0.1667, 0.1742], ["N", 0.5, 0.5, 0.1742], ["N", 0.6667, 0.8333, 0.1742], ["N", 0.5, 0.0, 0.1742], ["N", 0.6667, 0.3333, 0.1742], ["N", 0.8333, 0.6667, 0.1742], ["N", 0.8333, 0.1667, 0.1742], ["Ga", 0.0, 0.5, 0.2147], ["Ga", 0.1667, 0.8333, 0.2147], ["Ga", 0.0, 0.0, 0.2147], ["Ga", 0.1667, 0.3333, 0.2147], ["Ga", 0.3333, 0.6667, 0.2147], ["Ga", 0.3333, 0.1667, 0.2147], ["Ga", 0.5, 0.5, 0.2147], ["Ga", 0.6667, 0.8333, 0.2147], ["Ga", 0.5, 0.0, 0.2147], ["Ga", 0.6667, 0.3333, 0.2147], ["Ga", 0.8333, 0.6667, 0.2147], ["Ga", 0.8333, 0.1667, 0.2147], ["N", 0.1667, 0.6667, 0.2279], ["N", 0.3333, 1.0, 0.2279], ["N", 0.1667, 0.1667, 0.2279], ["N", 0.3333, 0.5, 0.2279], ["N", 0.5, 0.8333, 0.2279], ["N", 0.5, 0.3333, 0.2279], ["N", 0.6667, 0.6667, 0.2279], ["N", 0.8333, 1.0, 0.2279], ["N", 0.6667, 0.1667, 0.2279], ["N", 0.8333, 0.5, 0.2279], ["N", 0.0, 0.8333, 0.2279], ["N", 1.0, 0.3333, 0.2279], ["H", 0.3333, 1.0, 0.249], ["H", 0.1667, 0.1667, 0.249], ["H", 0.3333, 0.5, 0.249], ["H", 0.5, 0.8333, 0.249], ["H", 0.6667, 0.6667, 0.249], ["H", 0.6667, 0.1667, 0.249], ["H", 0.8333, 0.5, 0.249], ["H", 0.0, 0.8333, 0.249], ["H", 1.0, 0.3333, 0.249], ["N", 0.1737, 0.3323, 0.6209], ["Mg", 0.1562, 0.1507, 0.6319], ["O", 0.1643, 0.6729, 0.9037], ["O", 0.3202, 0.1785, 0.9632], ["O", 0.2005, 0.458, 0.7275], ["O", 0.5643, 0.1404, 0.7921], ["Mg", 0.3249, 0.4815, 0.9522], ["O", 0.7403, 0.0125, 0.6667], ["N", 0.8266, 0.4649, 0.6765], ["O", 0.0997, 0.2249, 0.8686], ["O", 0.8958, 0.6169, 0.8681], ["N", 0.8942, 0.7809, 0.7693], ["O", 0.4571, 0.5014, 0.7584], ["La", 0.5056, 0.3485, 0.9272], ["Mg", 0.0718, 0.5377, 0.8086], ["Mg", 0.7024, 0.3405, 0.7854], ["O", 0.0039, 0.495, 0.619], ["O", 0.3573, 0.7003, 0.6168], ["La", 0.7322, 0.2046, 0.6834], ["O", 0.6803, 0.4435, 0.7511], ["O", 0.8284, 0.1369, 0.9622], ["Mg", 0.487, 0.8329, 0.9448], ["O", 0.2122, 0.8938, 0.8661], ["O", 0.3598, 0.0822, 0.9123], ["La", 0.496, 0.2892, 0.6494], ["La", 0.4186, 0.6417, 0.8224], ["La", 0.0331, 0.8307, 0.6458], ["Mg", 0.6874, 0.6841, 0.954], ["Mg", 0.701, 0.6829, 0.6315], ["N", 0.9928, 0.4982, 0.9574], ["O", 0.4592, 0.856, 0.837], ["La", 0.7174, 0.6842, 0.8794], ["La", 0.9274, 0.2446, 0.756], ["O", 0.2608, 0.9103, 0.7721], ["La", 0.0414, 0.1891, 0.8211], ["O", 0.6674, 0.8239, 0.6164], ["O", 0.683, 0.7616, 0.7178], ["Mg", 0.2639, 0.4522, 0.7655], ["O", 0.0997, 0.5073, 0.8482], ["La", 0.4736, 0.0472, 0.7462], ["N", 0.7774, 0.6478, 0.922], ["La", 0.7393, 0.8593, 0.7635], ["O", 0.8991, 0.2678, 0.9094], ["La", 0.1246, 0.0361, 0.7626], ["Mg", 0.0987, 0.6857, 0.8628], ["O", 0.1137, 0.0156, 0.818], ["Mg", 0.3279, 0.8905, 0.8961], ["La", 0.3781, 0.8704, 0.652], ["O", 0.6501, 0.3197, 0.9579], ["Mg", 0.8903, 0.598, 0.7618], ["O", 0.6659, 0.3371, 0.8937], ["La", 0.2843, 0.9381, 0.8191], ["Mg", 0.47, 0.3556, 0.7352], ["O", 0.8384, 0.1769, 0.6171], ["La", 0.4405, 0.6477, 0.7174], ["O", 0.3274, 0.1622, 0.6178], ["O", 0.5292, 0.5114, 0.6199], ["O", 0.1831, 0.8273, 0.6796], ["O", 0.1453, 0.3241, 0.9642], ["La", 0.6512, 0.1396, 0.9241], ["Mg", 0.0013, 0.3307, 0.6348], ["O", 0.2968, 0.358, 0.9189], ["O", 0.2066, 0.8518, 0.618], ["Mg", 0.2814, 0.0361, 0.6925], ["La", 0.1688, 0.0689, 0.8851], ["N", 0.7374, 0.5047, 0.8111], ["La", 0.171, 0.2615, 0.7019], ["O", 0.1505, 0.2698, 0.7803], ["O", 0.4805, 0.9918, 0.9624], ["O", 0.0392, 0.6091, 0.7394], ["O", 0.8036, 0.7426, 0.6668], ["Mg", 0.1706, 0.1884, 0.9432], ["La", 0.2186, 0.4697, 0.8852], ["N", 0.9948, 0.0961, 0.7286], ["O", 0.0849, 0.7172, 0.8189], ["Mg", 0.8461, 0.9761, 0.9488], ["O", 0.0278, 0.3353, 0.6758], ["La", 0.0799, 0.5594, 0.6952], ["O", 0.633, 0.7178, 0.8023], ["O", 0.4116, 0.809, 0.7409], ["N", 0.8801, 0.8329, 0.9728], ["O", 0.761, 0.9137, 0.8694], ["Mg", 0.1681, 0.6689, 0.9452], ["La", 0.6729, 0.0399, 0.8193], ["Mg", 0.2243, 0.7221, 0.7594], ["O", 0.4865, 0.444, 0.6952], ["N", 0.4555, 0.6116, 0.8691], ["La", 0.8021, 0.3977, 0.8475], ["O", 0.832, 0.196, 0.848], ["La", 0.7336, 0.5729, 0.7028], ["O", 0.9815, 0.9924, 0.6185], ["Mg", 0.9857, 0.8314, 0.94], ["Mg", 0.8382, 0.4852, 0.6342], ["N", 0.4808, 0.1004, 0.6743], ["Mg", 0.9768, 0.3127, 0.9474], ["Mg", 0.5468, 0.8319, 0.8744], ["O", 0.898, 0.3756, 0.7932], ["O", 0.3296, 0.6588, 0.9602], ["O", 0.239, 0.5904, 0.787], ["La", 0.3459, 0.5273, 0.6412], ["O", 0.5086, 0.5131, 0.9629], ["N", 0.5151, 0.9183, 0.9071], ["Mg", 0.3247, 0.0154, 0.9505], ["O", 0.646, 0.8347, 0.9608], ["O", 0.8481, 0.6546, 0.6165], ["La", 0.8554, 0.9446, 0.6936], ["O", 0.6672, 0.3309, 0.6186], ["Mg", 0.8047, 0.0013, 0.6299], ["La", 0.8919, 0.755, 0.8172], ["Mg", 0.6227, 0.5468, 0.7823], ["N", 0.3222, 0.1475, 0.7304], ["O", 0.7182, 0.1509, 0.7299], ["N", 0.8478, 0.0625, 0.7898], ["O", 0.1446, 0.0763, 0.6701], ["N", 0.0204, 0.0186, 0.9225], ["La", 0.8782, 0.5044, 0.9164], ["O", 0.1585, 0.8347, 0.9597], ["Mg", 0.8937, 0.1302, 0.8813], ["O", 0.3267, 0.6609, 0.6773]]}, "definitions": "The barrier for holes is the channel's valence edge less the insulator's, and that for electrons is the insulator's conduction edge less the channel's. By our own rule, the glass's valence edge passes over one filled level for every 20 anions, which in oxides usually puts it 0.2 to 0.7 eV under the highest, and with nitrogen can put it further. Its conduction edge passes over up to as many empty levels that are spread over fewer than ten atoms.", "run_times": ["r²SCAN and HSE06 on the channel's crystal (4 atoms): 11 s on 16 vCPUs (Intel Xeon).", "melt, quench and vibrations of the glass with PET-MAD, 6 runs (107 atoms): 870 to 926 s each on 4 vCPUs (Intel Xeon).", "r²SCAN relaxation of the glass in the DFT code, 6 runs (107 atoms): 137 to 635 s each on 16 vCPUs (AMD EPYC, Intel Xeon).", "levels of the glass in the DFT code, once with HSE06 and twice with dielectric-dependent PBE0, 6 runs (107 atoms): 282 to 725 s each on 16 vCPUs (AMD EPYC, Intel Xeon).", "melt and quench of the insulator on the channel with PET-MAD, 10 runs (287 atoms): 1,239 to 2,143 s each on 16 vCPUs (AMD EPYC).", "r²SCAN relaxation of the stack in the DFT code, 10 runs (377 atoms): 471 to 1,457 s each on 16 vCPUs (AMD EPYC, Intel Xeon)."]}